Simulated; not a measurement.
{"formula": "Na2NpO4", "space_group": "Pbam", "property": "effective masses", "method": {"name": "r²SCAN without spin–orbit coupling or phonons, as the bare bands' conductivity masses, averaged over each edge's carriers at 300 K", "program": "The DFT code and BoltzTraP2 26.3.1"}, "notes": ["A carrier's mass is the harmonic mean over directions.", "The distance to the next band is the least at one k-point, among the states within 0.1 eV of the edge.", "The moments are held in their order, which a real crystal may have lost at 300 K. Another order, even of nearly the same energy, can halve or double a heavy mass.", "Values are capped at 50 mₑ. A heavier mass is only rough, and the interpolation's noise can make it far too light.", "In reality an actinide's 5f bands are much changed by spin–orbit coupling and by correlation, which are left out, so the figures for any edge that is made of them are only a rough guide.", "The remaining notes are on the crystal's structure and ground state.", "A partly filled 5f shell has several states in r²SCAN, and a calculation can end in one that is up to 0.1 eV per atom above the lowest, with another gap and another ranking of the magnetic orders.", "The ground state's moments on neptunium are the spins alone, without the orbital moments that spin–orbit coupling brings. The real moments on neptunium, and their order, may be quite different, or they may vanish.", "r²SCAN puts the filled 5f levels of neptunium too high and the empty ones too low, so the real gap may be much wider than r²SCAN's, as it was by 1.5 to 2 eV in our tests of three dioxides.", "With spin–orbit coupling a gap in r²SCAN is usually too narrow, so it needn't be nearer the real one than the gap without.", "r²SCAN can choose the wrong magnetic order, or give one to a crystal that really has none."], "caution": "Some of these results are doubtful; see the notes after them.", "values": {"electron_mass_mₑ": 5.8, "electron_masses_by_direction_mₑ": {"along c": 2.0, "along a": "over 50", "along b": "over 50"}, "electron_density_of_states_mass_mₑ": 15, "effective_density_of_conduction_states_at_300_K_per_cm3": 1.5e+21, "distance_to_the_next_conduction_band_of_its_spin_eV": 0.0, "hole_mass_mₑ": 31, "hole_masses_by_direction_mₑ": {"along b": 21, "along a": 24, "along c": "over 50"}, "hole_density_of_states_mass_mₑ": 13, "effective_density_of_valence_states_at_300_K_per_cm3": 1.2e+21, "distance_to_the_next_valence_band_of_its_spin_eV": 0.0}, "structure": {"cell": {"a": 5.691, "b": 9.633, "c": 3.473}, "sites": [["Na", "4g", 0.0619, 0.3167, 0], ["Np", "2b", 0, 0, 0.5], ["O", "4g", 0.2121, 0.0538, 0], ["O", "4h", 0.1396, 0.8217, 0.5]], "relaxed_in": "r²SCAN", "starting_structure": "a calculated one from the Open Quantum Materials Database"}, "ground_state": {"method": "r²SCAN", "program": "dft", "energy_above_hull_meV_per_atom": 0, "magnetic_order": "antiferromagnetic"}, "notes_on_the_results": {"notes": ["Electrons: 1.98 mₑ along c, 200 along a and 240 along b, with a harmonic mean of 5.84. Their density-of-states mass, with all bands and valleys, is 15.4 mₑ. At the edge's own wavevector, the next band of its spin lies 0.02 eV higher. Among the states within 0.1 eV of the edge, that vertical distance falls to zero.", "Holes: 20.8 mₑ along b, 24.4 along a and 110 along c, with a harmonic mean of 30.6. Their density-of-states mass, with all bands and valleys, is 13.4 mₑ. At the edge's own wavevector, the next band of its spin lies 0.08 eV lower. Among the states within 0.1 eV of the edge, that vertical distance falls to zero.", "The gap of these bands, 1.52 eV, is well under HSE06's, 3.43, so their edges may be other states than the real ones, or have other shapes.", "The magnetic cell is twice as large as the crystal's primitive cell. That folds the bands, so the next band can be the same one, brought from another wavevector."], "on_the_method": {"known_error": "We have no test on magnets or on bands as narrow as its electrons' and holes', whose masses depend strongly on the functional, and whose real carriers often hop as small polarons."}}, "run_times": {"this_property": ["r²SCAN single point with band energies, 4 runs (28 atoms, 96 k-points, spin-polarised): from 34 s (bands at 36 k-points) to 2.0 min (bands at 320 k-points) on 16 vCPUs (AMD EPYC), summing to 5.9 min.", "BoltzTraP2, band interpolation and Boltzmann transport (28 atoms, 16 bands, 212 irreducible k-points): 5 s on 4 vCPUs (AMD EPYC).", "Together these used 95 vCPU-minutes."]}}